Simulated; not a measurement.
{"formula": "LiCa2Zn2P3", "space_group": "P6_3/mmc", "property": "orbital make-up of the electronic states", "method": {"name": "r²SCAN, with Löwdin's projections of the states", "program": "our DFT code", "known_error": "In our tests on 61 crystals, our DFT code and VASP agreed within 0.05 eV on a centre and 1 point on a share nine times in ten, but another choice of orbitals often changes a share by 10 to 60% of itself, and typically moves a centre by 0.1 eV, or by 0.3 for an early metal's d and 0.7 for a metal's p."}, "notes": ["Our DFT code projects the states on free atoms' orbitals, made orthogonal by Löwdin's method, and our own script averages over energy, so counts and shares are approximate.", "A shell's centre is the mean energy of the middle 80% of its filled states, over all its element's atoms, and its marks are the means around their 10% and 90% points. Its count includes its share of the bonds, so a formally empty shell has one too.", "In our tests against measurement (in arXiv:1505.05245 and arXiv:2007.11150), r²SCAN put the d states of Zn and Cd 1.6 to 3.2 eV too high.", "Energies are from the valence-band top, and states are counted down to −17 eV. A shell may have gaps between its marks, so its centre is a mean and needn't be a level. Weight in a distant band can pull a mark far out, and the centre too.", "The shares of the highest filled and the lowest empty state are means over any states that are degenerate with them. Those within 0.3 eV can differ, since a flatter band nearby can outweigh that state.", "The empty d shell of Ca is projected on for the shares, and not for the counts.", "The d shell of Ca is wide enough to take in part of the neighbours' states, so its weight in the filled states can be too high.", "The remaining notes are on the crystal's structure and ground state.", "The gap in r²SCAN is typically 20 to 30% too narrow, by our tests."], "caution": "Some of these results are doubtful; see the notes after them.", "values": {"filled_shells": {"Zn 3d": {"electrons_per_atom": 10.0, "centre_eV": -7.33, "lower_mark_eV": -7.6, "upper_mark_eV": -6.9}, "P 3p": {"electrons_per_atom": 4.9, "centre_eV": -2.34, "lower_mark_eV": -5.1, "upper_mark_eV": -1.0}}, "shares_within_0.3_eV_of_the_valence_band_top_percent": {"P 3p": 90, "Ca 3d": 4, "Zn 3d": 3, "the rest": 3}, "shares_within_0.3_eV_of_the_conduction_band_bottom_percent": {"Ca 3d": 37, "P 3p": 11, "Zn 3d": 1, "the rest": 51}, "shares_of_the_highest_filled_state_percent": {"P 3p": 95, "Zn 3d": 3, "the rest": 2}, "shares_of_the_lowest_empty_state_percent": {"Ca 3d": 10, "Zn 3d": 1, "the rest": 89}}, "structure": {"cell": {"a": 4.089, "c": 21.061}, "sites": [["Li", "2c", "1/3", "2/3", 0.25], ["Ca", "4e", 0, 0, 0.1594], ["Zn", "4f", "1/3", "2/3", 0.5432], ["P", "2d", "1/3", "2/3", 0.75], ["P", "4f", "1/3", "2/3", 0.0758]], "relaxed_in": "r²SCAN", "starting_structure": "a calculated one, made by putting other elements into a structure from the Materials Project or the Crystallography Open Database and relaxing it with the learned potential PET-OMat"}, "ground_state": {"method": "r²SCAN", "program": "our DFT code", "energy_above_hull_meV_per_atom": 21, "magnetic_order": "none"}, "notes_on_the_results": {"notes": ["The rest of the states lies in shells that aren't named, such as most elements' outer s, or in no orbital, as between the atoms. At the conduction-band bottom it is so large that the named shells are a poor description. Most metals' empty p shells aren't projected on, so their neighbours' counts and shares take in part of that weight."]}, "run_times": {"this_property": ["Our DFT code, r²SCAN single point with density of states, 2 runs (16 atoms, 147 k-points, 768-point k-mesh for the density of states): 8 to 9 s each on 16 vCPUs (AMD EPYC).", "Of these, the runs added for the analysis of the shells (methods run: r²SCAN) used 2.1 vCPU-minutes.", "Of these, the runs added for the analysis of the band edges (methods run: r²SCAN) used 2.4 vCPU-minutes.", "A calculation may also rest on runs that weren't added for it."]}}